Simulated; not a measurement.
{"formula": "Pd8AuBi2", "space_group": "C2/m", "property": "Bader charges", "method": {"name": "r²SCAN, with Bader's analysis of the density", "program": "our DFT code", "known_error": "In our tests on over 100 crystals, our DFT code's and VASP's mean charges of an element differed by 0.01 e in the median, and by about 0.3 e at most, in perchlorates, where our DFT code's match a calculation with all the electrons."}, "notes": ["Sites are numbered by element in the order of the structure's list, and are given only where an element's atoms differ by 0.05 e or more.", "A Bader charge is not an oxidation state: in a salt it's usually smaller, and in an alloy it also counts how the atoms share the space.", "Our own script averages the atoms' charges, and gives any maximum of the density on a bond between two like atoms of a non-metal or metalloid to those atoms.", "Electrons between the atoms, as in an electride, count as an atom's unless the density has a maximum there.", "The values leave out spin–orbit coupling."], "structure": {"cell": {"a": 14.808, "b": 4.12, "c": 6.548, "beta": 109.79}, "sites": [["Pd", "4i", 0.0851, 0, 0.4524], ["Pd", "4i", 0.172, 0, 0.9148], ["Pd", "4i", 0.3584, 0, 0.8057], ["Pd", "4i", 0.4637, 0, 0.2656], ["Au", "2a", 0, 0, 0], ["Bi", "4i", 0.2909, 0, 0.335]], "relaxed_in": "r²SCAN", "starting_structure": "a calculated one from the Alexandria database"}, "values": {"mean_charges_e": {"Pd": -0.13, "Au": -0.19, "Bi": 0.63}, "charges_of_unlike_sites_e": {"Pd1": -0.14, "Pd2": -0.18, "Pd3": -0.13, "Pd4": -0.08}, "mean_basin_volumes_Å3": {"Pd": 16.4, "Au": 18.2, "Bi": 19.4}}, "ground_state": {"method": "r²SCAN", "program": "our DFT code", "energy_above_hull_meV_per_atom": 34, "magnetic_order": "none"}, "run_times": {"this_property": ["Our DFT code, r²SCAN single point with Bader charges (11 atoms, 450 k-points): 20 s on 16 vCPUs (AMD EPYC)."]}}